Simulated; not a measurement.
{"formula": "HfS2", "space_group": "R-3m", "property": "point defect", "of": {"defect": "S vacancy"}, "method": {"name": "r²SCAN+rVV10 supercell at one k-point, searched from several starting structures in PBEsol, corrected for its size, and set against HSE06's band edges", "program": "VASP 6.6.1, with our DFT code for the band edges and the permittivity, and pydefect 0.10.1 for the correction", "known_error": "Seven anion vacancies' levels were 0.6 eV from measured ones on average; formation energies were 0.5 eV off for Schottky and Frenkel pairs, nearly all in halides, and a like calculation of neutral oxygen vacancies was 0.8 eV off."}, "notes": ["Charges from +2 to 0 were calculated, in a supercell of 48 atoms whose images lie 10.3 Å apart. There, at one mean-value k-point, away from Γ, VASP relaxed five defect structures with PBEsol, and then, with r²SCAN+rVV10, the best at each charge that the defect held. A relaxation stops, often at its first step in the second functional, once it is predicted to gain under 4 meV more in the first or 8 meV in the second, and that gain is counted. One that runs out of steps may have up to 50 meV left. The size correction (after Kumagai and Oba) uses a static permittivity of 5 to 36 by axis.", "The remaining notes are on the crystal's structure and ground state.", "The gap in r²SCAN+rVV10 is typically 20 to 30% too narrow, by our tests."], "caution": "Some of these results are doubtful; see the notes after them.", "values": {"host_band_gap_eV": 1.78, "stable_charges": [2, 1, 0], "further_charges_may_be_stable": true, "transition_levels": [{"charges": "+2/+1", "above_valence_band_eV": 1.7, "below_conduction_band_eV": 0.08, "kind": "shallow donor"}, {"charges": "+1/0", "above_valence_band_eV": 1.76, "below_conduction_band_eV": 0.02, "kind": "shallow donor"}], "formation_energy_with_fermi_level_at_valence_band_top_eV": {"+2": -0.95, "+1": 0.76, "0": 2.52}, "formation_energy_with_fermi_level_in_mid_gap_eV": 0.83, "growth_for_these_energies": {"favours_the_defect": "most", "chemical_potentials_from_elements_at_0_K_eV": {"S": -1.81}, "in_equilibrium_with": ["solid Hf₅S₈ (structure by analogy)"]}, "opposite_growth": {"chemical_potentials_from_elements_at_0_K_eV": {"S": -0.17}, "in_equilibrium_with": ["solid HfS₃ from the Materials Project"], "adds_to_formation_energy_eV": 1.64}}, "structure": {"cell": {"a": 3.633, "c": 18.021}, "sites": [["Hf", "3a", 0, 0, 0], ["S", "6c", 0, 0, 0.2536]], "relaxed_in": "r²SCAN+rVV10", "starting_structure": "a calculated one from the Alexandria database"}, "ground_state": {"method": "r²SCAN+rVV10", "program": "our DFT code", "energy_above_hull_meV_per_atom": 7, "magnetic_order": "none"}, "notes_on_the_results": {"notes": ["Aligned by the mean electrostatic potential, HSE06's valence-band top lies 0.31 eV below r²SCAN+rVV10's, and its conduction-band bottom 0.18 eV above r²SCAN+rVV10's, whose gap is 1.28 eV with the supercell's settings. These values leave out spin–orbit coupling, which hardly changes the ground state's gap. Unless it is said below, a deep level stays put while those edges move, so its depth changes by that edge's shift.", "The level (+2/+1) is shallow: no deeper state of its electron was found by a search that began in PBEsol, and a hydrogen-like model with a calculated band mass of 0.48 free-electron masses binds it by roughly 0.076 eV. The level (+1/0) is shallow: no deeper state of its electron was found by a search that began in PBEsol, and a hydrogen-like model with a calculated band mass of 0.48 free-electron masses binds it by roughly 0.019 eV.", "At a charge of +2, its 3 nearest Hf (at first 2.54 Å away) move about 0.35 Å outwards.", "No run was made at a negative charge, since the search stops where PBEsol shows no level of the defect's own for more electrons, so such a state isn't ruled out.", "With the Fermi level less than 0.47 eV above the valence-band top its energy is below zero, so it would form until it had pushed the Fermi level back.", "The remaining notes are on the crystal's structure and ground state.", "The crystal lies 7 meV per atom above another structure of this formula, in space group P-3m1."]}, "run_times": {"this_property": ["Our DFT code, r²SCAN single point, 2 runs (3 atoms): 3 s (196 k-points) and 4 s (500 k-points) on 4 vCPUs (AMD EPYC).", "Our DFT code, r²SCAN single point with band energies, 3 runs (3 atoms): from 5 s (196 k-points, bands at 16 k-points) to 6 s (196 k-points, bands at 99 k-points) on 4 vCPUs (AMD EPYC), summing to 16 s.", "Our DFT code, HSE06 single point with band energies (3 atoms, 256 k-points, bands at 3 k-points): 31 s on 16 vCPUs (AMD EPYC).", "Our DFT code, r²SCAN DFPT Γ-point phonons, permittivity and Born charges with their ground state (3 atoms, 242 k-points, further k-points of its own for the field's response): 21 s on 4 vCPUs (AMD EPYC).", "pydefect, finite-size charge corrections, 4 runs: 3 s each on 4 vCPUs (AMD EPYC), summing to 12 s.", "Its runs, timed or not, include those on the perfect crystal, and any on an element, but not those behind its hull of competing phases."]}}